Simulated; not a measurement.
{"formula": "Ca6CuAg2", "space_group": "Immm", "property": "Bader charges", "method": {"name": "r²SCAN, with Bader's analysis of the density", "program": "our DFT code", "known_error": "In our tests on over 100 crystals, our DFT code's and VASP's mean charges of an element differed by 0.01 e in the median, and by about 0.3 e at most, in perchlorates, where our DFT code's match a calculation with all the electrons."}, "notes": ["Sites are numbered by element in the order of the structure's list, and are given only where an element's atoms differ by 0.05 e or more.", "A Bader charge is not an oxidation state: in a salt it's usually smaller, and in an alloy it also counts how the atoms share the space.", "Our own script averages the atoms' charges, and gives any maximum of the density on a bond between two like atoms of a non-metal or metalloid to those atoms.", "Electrons between the atoms, as in an electride, count as an atom's unless the density has a maximum there."], "values": {"mean_charges_e": {"Ca": 1.09, "Cu": -2.25, "Ag": -2.14}, "charges_of_unlike_sites_e": {"Ca1": 0.92, "Ca2": 1.15, "Ca3": 1.2, "Cu1": -2.05, "Cu2": -2.46, "Ag1": -2.23, "Ag2": -2.05}, "mean_basin_volumes_Å3": {"Ca": 21.0, "Cu": 53.5, "Ag": 47.9}}, "structure": {"cell": {"a": 9.96, "b": 10.186, "c": 10.862}, "sites": [["Ca", "8l", 0, 0.1881, 0.2464], ["Ca", "8m", 0.3003, 0, 0.3339], ["Ca", "8n", 0.2717, 0.1745, 0], ["Cu", "2a", 0, 0, 0], ["Cu", "2c", 0.5, 0.5, 0], ["Ag", "4g", 0, 0.3406, 0], ["Ag", "4j", 0.5, 0, 0.127]], "relaxed_in": "r²SCAN", "starting_structure": "a calculated one from the Alexandria database"}, "ground_state": {"method": "r²SCAN", "program": "our DFT code", "energy_above_hull_meV_per_atom": 78, "magnetic_order": "none"}, "run_times": {"this_property": ["Our DFT code, r²SCAN single point with Bader charges (18 atoms, 192 k-points): 43 s on 16 vCPUs (Intel Xeon)."]}}